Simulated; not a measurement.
{"what": "The least recoil energy that knocks B off a surface, as in sputtering and in the ion step of plasma atomic layer etching", "surface": "a free monolayer of h-BN", "kick": "It's given to the B atom, 25° from the outward normal, towards one azimuth that was drawn at random from those with no atom straight ahead.", "series": "Other records change the material, its ending, the modifier, its coverage, the kicked atoms or the angle.", "method": "Born–Oppenheimer molecular dynamics in plane-wave PAW DFT, with r²SCAN in VASP, a cutoff of 400 eV and no dipole correction. It has Γ alone, Gaussian smearing of 0.08 eV, whose free energy it follows, and the PAW files B and N.", "search": "The kicked atoms are given one common velocity, and the rest start still, at 0 K. Velocity Verlet moves them on VASP's forces, with no thermostat and a time step that keeps each move under about 0.1 Å. As bonds stretch, the electrons are solved again from spin-polarised starts, and a lower state is taken. A trial near the threshold then goes back to about where that state became the lower. The energy that it still gains is added to the outward motion of the kicked atoms and their ligands. A trial ends once the leading atom has turned back, or has come clear, with whatever it carries, by 2.5 Å more than the covalent radii's sum and at least 4 Å, or by 0.8 Å less once it's over the whole slab and pulled by under 0.2 eV/Å. One that does neither in 1.6 ps or 700 steps, or that nears the slab's next image, counts as not leaving. One that is clear counts as leaving if it has energy to spare. That is its kinetic energy along the normal, less the binding that remains and the numerical drift of the total energy, of which a hot molecule, or one with atoms that weren't kicked, is charged only its rise's share. The binding comes from the slab and the fragment calculated apart, each neutral and as it stands. Kicks are tried until one that takes it off and one that doesn't lie within 6%. That assumes that a stronger kick never does less, which can fail where the atom runs into others or can take them with it. Where that seemed likely, a weaker kick was tried too.", "limits": "This is one site and one direction, and counts only the first flight. What leaves is taken to be neutral, and the electrons stay in their lowest state that was found. Their total spin is free to change, which a real flight may be too quick for, and would then cost more. There are no vibrations, which would spread the threshold, and no spin–orbit coupling, which would lower it for a heavy open-shell atom. It isn't the ion energy at which sputtering begins, since an ion passes on only part of its energy, and that has to be turned outwards.", "check_against_measurements": "Three thresholds in r²SCAN were checked against electron-beam damage. A threshold's largest part is the energy to free an atom, which was checked by 24 elements' cohesive energies, without zero-point or spin–orbit terms. In r²SCAN those are a mean of 0.36 eV (6%) off, and the differences between elements 0.51 eV (25%), of which 94% have the right sign. Those differences miss the mark of 20% that was set beforehand. The three thresholds meet theirs, which counts as a pass for a compound's bare sheet, though only one of them is such a sheet.", "slab": "B₇₅N₇₅, over 406 Å². The sheet has the bulk crystal's lattice, and hangs free. Its lattice is r²SCAN+rVV10's, from our DFT code. Its free atoms were relaxed in r²SCAN in VASP, to a largest force of 0.03 eV/Å.", "threshold_in_r²SCAN": {"eV": 20.7, "between_eV": [20.32, 21.0], "found": "as the middle of those two kicks, to within 1.6%", "the_B_leaves_just_above_it_as": "B", "ratio_to_the_frozen_removal_energy": 1.22}, "the_kicked_atoms": {"about": "In r²SCAN, before the kick. Bonds are judged by distance, up to 1.25 times the covalent radii's sum, but none is counted between a compound's cations, and only one for an H on a non-metal. Bader's charges scatter by about 0.1 e between like atoms.", "kicked_mass_Da": 10.8, "depth_of_the_B_under_the_highest_atom_Å": 0.0, "bonds_to_the_rest_Å": {"B–N": [1.44, 1.44, 1.44]}, "Bader_charges_e": {"the_kicked_B": 2.22, "mean_of_the_atoms_that_hold_it": {"N": -2.22}}, "the_slab's_gap_on_these_k_points_eV": 5.43}, "frozen_removal_energy": {"about": "The energy to take the kicked atoms far away with every atom frozen, theirs and the slab's, as single points on the r²SCAN structure. The slab and the free atoms are each neutral, and each the lowest that a few starting spins led to. The other methods start from r²SCAN's electronic states, and only rVV10 has long-range dispersion. Nothing relaxes, so it's more than a desorption energy.", "eV": {"r²SCAN": 16.9, "r²SCAN+rVV10": 16.97, "PBEsol": 17.41, "RPBE": 15.95, "HSE06": 17.37}, "the_methods": "agree that it costs energy", "spread_eV": 1.46, "spread_%_of_r²SCAN's": 8.7, "moments_in_r²SCAN_μB": {"free B": 1, "the slab that is left": 1.0}}, "trials_in_r²SCAN": [{"kick_eV": 20.32, "outcome": "the B turned back", "after_fs": 78, "steps_calculated": 66, "highest_rise_Å": 3.73, "gained_by_changes_of_spin_state_eV": 0.01, "drift_of_the_total_energy_%_of_the_kick": 0.1}, {"kick_eV": 21.0, "outcome": "B leaves", "after_fs": 59, "steps_calculated": 64, "highest_rise_Å": 4.38, "kinetic_energy_along_the_normal_eV": 0.79, "binding_that_remains_eV": 0.11, "spare_eV": 0.66, "gained_by_changes_of_spin_state_eV": 0.01, "drift_of_the_total_energy_%_of_the_kick": 0.1}, {"kick_eV": 21.7, "outcome": "B leaves", "after_fs": 48, "steps_calculated": 61, "highest_rise_Å": 4.28, "kinetic_energy_along_the_normal_eV": 1.68, "binding_that_remains_eV": 0.09, "spare_eV": 1.57, "gained_by_changes_of_spin_state_eV": 0.01, "drift_of_the_total_energy_%_of_the_kick": 0.1}, {"kick_eV": 23.18, "outcome": "B leaves", "after_fs": 38, "steps_calculated": 58, "highest_rise_Å": 4.14, "kinetic_energy_along_the_normal_eV": 3.33, "binding_that_remains_eV": 0.1, "spare_eV": 3.21, "gained_by_changes_of_spin_state_eV": 0.01, "drift_of_the_total_energy_%_of_the_kick": 0.1}, {"kick_eV": 26.44, "outcome": "B leaves", "after_fs": 29, "steps_calculated": 54, "highest_rise_Å": 3.96, "kinetic_energy_along_the_normal_eV": 6.48, "binding_that_remains_eV": 0.11, "spare_eV": 6.38, "gained_by_changes_of_spin_state_eV": 0.02, "drift_of_the_total_energy_%_of_the_kick": -0.1}], "the_slowest_flight_that_left": {"about": "In r²SCAN, after the kick of 21.0 eV. The rise, the kinetic energy and the pull are along the normal, for the centre of mass of the kicked atoms with any ligands that hung on them, less any that have broken away. Their moment is that within the PAW spheres, which hold only part of it.", "columns": ["fs", "rise_Å", "kinetic_energy_eV", "the_cell's_potential_energy_eV", "pull_back_eV_per_Å", "moment_μB"], "rows": [[3.34, 0.57, 15.0, 3.39, 7.4, 0.0], [6.62, 1.07, 10.5, 8.57, 7.95, 0.35], [10.61, 1.56, 6.68, 12.19, 6.98, 0.24], [15.41, 2.04, 4.89, 13.6, 3.33, 0.02], [20.91, 2.51, 3.38, 14.85, 3.05, 0.03], [28.61, 3.03, 1.96, 16.08, 2.25, 0.1], [38.08, 3.52, 1.21, 16.95, 0.97, 0.28], [50.62, 4.05, 0.87, 17.67, 0.37, 0.37]], "hardest_pull_eV_per_Å": 10.38, "at_a_rise_of_Å": 0.98, "as_B_comes_clear": {"angle_from_the_normal_deg": 45, "kinetic_energy_of_its_sideways_motion_eV": 0.76, "kinetic_energy_of_the_slab_eV": 1.77, "largest_move_of_an_atom_of_the_slab_Å": 1.37}}, "least_energy_of_a_particle_that_could_give_the_kick": {"about": "By the kinematics of one elastic head-on collision, from the r²SCAN threshold. They hold only for one direct hit from behind the atom, as by an electron that has crossed a thin foil, and aren't thresholds for a plasma's ions.", "an_ion_eV": {"He": 26.2, "Ne": 22.7, "Ar": 30.8, "Kr": 51.0, "Xe": 73.5}, "an_electron_keV": 93.3}, "tests_of_the_method": {"The frozen removal energy in r²SCAN on a shifted 2×2 mesh": {"eV": 16.9, "difference_eV": 0.0, "difference_%": 0.0}}, "structure": {"about": "In Å, with atoms counted from 0.", "cell": [[18.754, 10.828, 0.0], [-18.754, 10.828, 0.0], [0.0, 0.0, 14.0]], "symbols": ["B", "B", "B", "B", "B", "B", "B", "B", "B", "B", "B", "B", "B", "B", "B", "B", "B", "B", "B", "B", "B", "B", "B", "B", "B", "N", "N", "N", "N", "N", "N", "N", "N", "N", "N", "N", "N", "N", "N", "N", "N", "N", "N", "N", "N", "N", "N", "N", "N", "N", "B", "B", "B", "B", "B", "B", "B", "B", "B", "B", "B", "B", "B", "B", "B", "B", "B", "B", "B", "B", "B", "B", "B", "B", "B", "N", "N", "N", "N", "N", "N", "N", "N", "N", "N", "N", "N", "N", "N", "N", "N", "N", "N", "N", "N", "N", "N", "N", "N", "N", "B", "B", "B", "B", "B", "B", "B", "B", "B", "B", "B", "B", "B", "B", "B", "B", "B", "B", "B", "B", "B", "B", "B", "B", "B", "N", "N", "N", "N", "N", "N", "N", "N", "N", "N", "N", "N", "N", "N", "N", "N", "N", "N", "N", "N", "N", "N", "N", "N", "N"], "positions": [[0.0, 1.444, 2.028], [-1.25, 3.609, 2.017], [-2.5, 5.774, 2.005], [-3.75, 7.94, 2.004], [-5.001, 10.106, 2.016], [-16.253, 12.271, 2.015], [1.25, 3.609, 2.016], [0.0, 5.774, 2.006], [-1.25, 7.94, 2.002], [-2.5, 10.106, 2.006], [-13.753, 12.271, 2.002], [3.751, 3.609, 2.005], [2.501, 5.774, 2.002], [1.25, 7.94, 2.0], [0.0, 10.105, 2.001], [-11.252, 12.271, 2.002], [-12.502, 14.437, 2.0], [5.001, 5.774, 2.0], [3.751, 7.94, 2.002], [2.501, 10.105, 2.004], [-8.752, 12.271, 2.015], [-10.002, 14.437, 2.006], [7.502, 5.774, 2.001], [6.252, 7.94, 2.006], [5.001, 10.106, 2.015], [-17.504, 11.549, 2.024], [0.0, 2.887, 2.026], [-1.25, 5.053, 2.01], [-2.5, 7.218, 2.003], [-3.75, 9.384, 2.009], [-15.003, 11.549, 2.008], [2.501, 2.887, 2.013], [1.251, 5.053, 2.008], [0.0, 7.218, 2.002], [-1.25, 9.384, 2.003], [-12.502, 11.549, 2.001], [-13.752, 13.715, 2.002], [3.751, 5.053, 2.002], [2.501, 7.218, 2.0], [1.25, 9.384, 2.002], [-10.002, 11.549, 2.007], [-11.252, 13.715, 2.002], [6.252, 5.053, 2.0], [5.001, 7.218, 2.002], [3.751, 9.384, 2.007], [-7.502, 11.549, 2.024], [-8.752, 13.715, 2.015], [-10.002, 15.88, 2.004], [7.502, 7.218, 2.004], [6.252, 9.384, 2.014], [-6.251, 12.271, 2.028], [-7.502, 14.436, 2.017], [-8.752, 16.602, 2.005], [8.752, 7.94, 2.004], [7.502, 10.106, 2.016], [-3.751, 12.271, 2.015], [-5.001, 14.437, 2.016], [-6.251, 16.602, 2.006], [11.253, 7.94, 2.002], [10.002, 10.106, 2.006], [-1.25, 12.271, 2.002], [-2.5, 14.437, 2.005], [-3.75, 16.602, 2.002], [-5.001, 18.768, 2.0], [12.503, 10.105, 2.001], [1.25, 12.271, 2.002], [0.0, 14.437, 2.0], [-1.25, 16.602, 2.0], [-2.5, 18.768, 2.002], [15.003, 10.105, 2.004], [3.751, 12.271, 2.015], [2.501, 14.437, 2.006], [1.25, 16.602, 2.001], [0.0, 18.768, 2.006], [-1.25, 20.933, 2.015], [-5.001, 11.549, 2.024], [-6.251, 13.715, 2.026], [-7.501, 15.88, 2.01], [10.002, 7.218, 2.003], [8.752, 9.384, 2.009], [-2.5, 11.549, 2.008], [-3.75, 13.715, 2.013], [-5.001, 15.88, 2.008], [-6.251, 18.046, 2.002], [11.253, 9.384, 2.003], [0.0, 11.549, 2.001], [-1.25, 13.715, 2.002], [-2.5, 15.88, 2.002], [-3.75, 18.046, 2.0], [13.753, 9.384, 2.002], [2.501, 11.549, 2.007], [1.251, 13.715, 2.002], [0.0, 15.88, 2.0], [-1.25, 18.046, 2.002], [-2.5, 20.211, 2.007], [5.001, 11.549, 2.024], [3.751, 13.715, 2.015], [2.501, 15.88, 2.004], [1.25, 18.046, 2.004], [0.0, 20.211, 2.014], [6.251, 12.271, 2.028], [5.001, 14.436, 2.017], [3.751, 16.602, 2.005], [2.501, 18.768, 2.004], [-17.504, 10.106, 2.016], [8.752, 12.271, 2.015], [7.502, 14.437, 2.016], [6.252, 16.602, 2.006], [-13.752, 7.94, 2.002], [-15.003, 10.106, 2.006], [11.253, 12.271, 2.002], [10.002, 14.437, 2.005], [-10.002, 5.774, 2.002], [-11.252, 7.94, 2.0], [-12.502, 10.105, 2.001], [13.753, 12.271, 2.002], [-6.251, 3.609, 2.0], [-7.501, 5.774, 2.0], [-8.752, 7.94, 2.002], [-10.002, 10.105, 2.004], [16.254, 12.271, 2.015], [-3.75, 3.609, 2.006], [-5.001, 5.774, 2.001], [-6.251, 7.94, 2.006], [-7.501, 10.106, 2.015], [7.502, 11.549, 2.024], [6.252, 13.715, 2.026], [5.001, 15.88, 2.01], [3.751, 18.046, 2.003], [-16.253, 9.384, 2.009], [10.002, 11.549, 2.008], [8.752, 13.715, 2.013], [7.502, 15.88, 2.008], [6.252, 18.046, 2.002], [-13.753, 9.384, 2.003], [12.503, 11.549, 2.001], [11.253, 13.715, 2.002], [-8.752, 5.053, 2.002], [-10.002, 7.218, 2.0], [-11.252, 9.384, 2.002], [15.003, 11.549, 2.007], [-5.001, 2.887, 2.002], [-6.251, 5.053, 2.0], [-7.501, 7.218, 2.002], [-8.752, 9.384, 2.007], [17.504, 11.549, 2.024], [-2.5, 2.887, 2.015], [-3.75, 5.053, 2.004], [-5.001, 7.218, 2.004], [-6.251, 9.384, 2.014]], "held_atoms": [], "kicked_atoms": [0], "direction_of_the_kick": [-0.417, 0.071, 0.906], "moves_of_over_0.2_Å_by_the_end_of_the_trial_at_21.0_eV": {"B 0": [-2.6, 0.32, 4.38], "B 1": [0.0, 0.04, 0.36], "B 5": [0.04, -0.02, 0.22], "B 6": [0.0, 0.05, 0.36], "N 25": [0.19, -0.11, 0.6], "N 26": [-0.01, 0.4, 0.96], "B 74": [-0.07, 0.02, 0.55], "N 99": [-0.05, 0.09, 0.22], "B 104": [0.02, -0.01, 0.23], "B 120": [-0.06, -0.05, 0.52], "N 145": [-0.43, -0.2, 1.29], "N 146": [0.05, -0.06, 0.21]}}, "run_times": ["r²SCAN relaxation in VASP (150 atoms): 323 s on 32 vCPUs (AMD EPYC).", "single point in VASP (r²SCAN), 8 runs (149 to 150 atoms): 272 to 1,459 s each on 32 vCPUs (AMD EPYC, Intel Xeon).", "single points of a free atom or molecule in VASP, in several spin states (r²SCAN) (1 atoms): 25 s on 16 vCPUs (AMD EPYC).", "a leg of a r²SCAN trajectory in VASP, 21 runs (150 atoms): 1,930 to 7,504 s each on 32 vCPUs (AMD EPYC, Intel Xeon).", "single points in VASP (r²SCAN, r²SCAN+rVV10, PBEsol, RPBE), 2 runs (149 to 150 atoms): 238 to 1,633 s each on 32 vCPUs (AMD EPYC, Intel Xeon).", "single points of a free atom or molecule in VASP, in several spin states (r²SCAN, r²SCAN+rVV10, PBEsol, RPBE) (1 atoms): 45 s on 16 vCPUs (AMD EPYC).", "r²SCAN single point in VASP, with Bader's charges by critic2 (150 atoms): 300 s on 32 vCPUs (AMD EPYC).", "single points in VASP (r²SCAN, HSE06), 2 runs (149 to 150 atoms): 966 to 1,781 s each on 32 vCPUs (AMD EPYC, Intel Xeon).", "single points of a free atom or molecule in VASP, in several spin states (r²SCAN, HSE06) (1 atoms): 37 s on 16 vCPUs (AMD EPYC)."]}